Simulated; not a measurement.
{"formula": "EuWO4", "space_group": "I4_1/a", "property": "effective masses", "method": {"name": "r²SCAN without spin–orbit coupling or phonons, as the bare bands' conductivity masses, averaged over each edge's carriers at 300 K", "program": "The DFT code and BoltzTraP2 26.3.1", "known_error": "We have no test on magnets or on bands as narrow as its holes', whose masses depend strongly on the functional, and whose real carriers often hop as small polarons."}, "notes": ["A carrier's mass is the harmonic mean over directions.", "The distance to the next band is the least at one k-point, among the states within 0.1 eV of the edge.", "A density-of-states mass is that of one band with both spins which would hold as many carriers.", "The moments are held in their order, which a real crystal may have lost at 300 K. Another order, even of nearly the same energy, can halve or double a heavy mass.", "Values are capped at 50 mₑ. A heavier mass is only rough, and the interpolation's noise can make it far too light.", "r²SCAN puts europium's filled 4f states too high, so the holes here may be theirs where a real crystal's aren't.", "Coordinates of k are in the reciprocal axes of the conventional cell.", "The remaining notes are on the crystal's structure and ground state.", "r²SCAN can make the volume of a compound of divalent Eu 5% too small.", "r²SCAN puts europium's filled 4f states too high, so the real gap may be much wider than r²SCAN's.", "The ground state's two gaps alone don't show whether spin–orbit coupling has inverted the bands.", "With spin–orbit coupling a gap in r²SCAN is usually too narrow, unless the bands are inverted, so it needn't be nearer the real one than the gap without.", "r²SCAN can choose the wrong magnetic order, or give one to a crystal that really has none."], "caution": "Some of these results are doubtful; see the notes after them.", "values": {"electron_mass_mₑ": 2.1, "electron_masses_by_direction_mₑ": {"in the ab plane": 1.5, "along c": 8.0}, "electron_density_of_states_mass_mₑ": 1.7, "effective_density_of_conduction_states_at_300_K_per_cm3": 5.5e+19, "conduction_bottom_at": "Γ", "distance_to_the_next_conduction_band_of_its_spin_eV": 0.11, "distance_to_the_conduction_bottom_of_the_other_spin_eV": 0.33, "hole_mass_mₑ": 40, "hole_masses_by_direction_mₑ": {"in the ab plane": 32, "along c": "over 50"}, "hole_density_of_states_mass_mₑ": 27, "effective_density_of_valence_states_at_300_K_per_cm3": 3.6e+21, "valence_top_at": "near k = (0.44, 0.52, 0.01)", "distance_to_the_next_valence_band_of_its_spin_eV": 0.0, "distance_to_the_valence_top_of_the_other_spin_eV": "over 3"}, "structure": {"origin_choice": 2, "cell": {"a": 5.38, "c": 11.735}, "sites": [["Eu", "4a", 0, 0.25, 0.125], ["W", "4b", 0, 0.25, 0.625], ["O", "16f", 0.147, 0.012, 0.7085]], "relaxed_in": "r²SCAN", "starting_structure": "a calculated one from the Open Quantum Materials Database"}, "ground_state": {"method": "r²SCAN", "program": "dft", "energy_above_hull_meV_per_atom": 0, "magnetic_order": "ferromagnetic"}, "notes_on_the_results": {"notes": ["Spin–orbit coupling, which is left out, takes much of r²SCAN's gap, so the real masses may be far from these, and even several times lighter.", "The valence band comes within 0.02 eV of its top at Γ too.", "Holes, whose edge lies at a point near k = (0.44, 0.52, 0.01): 31.6 mₑ in the ab plane and 80 along c, with a harmonic mean of 39.6. Their band comes within 0.02 eV of that edge at Γ, where the gap counts as direct. Their density-of-states mass, that of one band with both spins which would hold as many carriers as all their valleys do, is 27.2 mₑ. At the edge's own wavevector, the next band of its spin lies 0.01 eV lower. Among the states within 0.1 eV of the edge, that vertical distance falls to zero. The other spin's edge lies about 4.42 eV lower.", "The gap of these bands, 0.26 eV, is well under HSE06's, 1.67, so their edges may be other states than the real ones, or have other shapes.", "The remaining notes are on the crystal's structure and ground state.", "Learned potentials relaxed some other structures of this formula and put them higher, and DFT didn't calculate them, so one may still be lower."]}, "run_times": {"this_property": ["r²SCAN single point with band energies, 6 runs (12 atoms, 432 k-points, spin-polarised): from 13 s (bands at 1 k-point) to 62 s (bands at 320 k-points) on 16 vCPUs, summing to 3.2 min.", "BoltzTraP2, band interpolation and Boltzmann transport (12 atoms, 20 bands, 392 irreducible k-points): 11 s on 4 vCPUs (AMD EPYC).", "Together these used 52 vCPU-minutes."]}}